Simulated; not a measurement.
{"formula": "TiNi5Pt6", "space_group": "Cmmm", "property": "orbital make-up of the electronic states", "method": {"name": "r²SCAN, with Löwdin's projections of the states", "program": "our DFT code", "known_error": "In our tests on 61 crystals, our DFT code and VASP agreed within 0.05 eV on a centre and 1 point on a share nine times in ten, but another choice of orbitals often changes a share by 10 to 60% of itself, and typically moves a centre by 0.1 eV, or by 0.3 for an early metal's d and 0.7 for a metal's p."}, "notes": ["Our DFT code projects the states on free atoms' orbitals, made orthogonal by Löwdin's method, and our own script averages over energy, so counts and shares are approximate.", "A shell's centre is the mean energy of the middle 80% of its filled states, over all its element's atoms, and its marks are the means around their 10% and 90% points. Its count includes its share of the bonds, so a formally empty shell has one too.", "Energies are from the Fermi level, and states are counted down to −12 eV, or −17 for Ti 3d. A shell may have gaps between its marks, so its centre is a mean and needn't be a level. Weight in a distant band can pull a mark far out, and the centre too.", "Densities of states are of both spins, and are converged to about 5%, except beside narrow peaks and in dips. Those at the Fermi level are averaged over about 0.1 eV, so beside a steep edge they take in its tail.", "The rest of the states lies in shells that aren't named, such as most elements' outer s, or in no orbital, as between the atoms. Most metals' empty p shells aren't projected on, so their neighbours' counts and shares take in part of that weight.", "These states are calculated without spin–orbit coupling, which would split Pt 5d.", "The remaining notes are on the crystal's structure and ground state.", "r²SCAN can give a metal moments that are too large, or that the real one lacks, and can choose the wrong order."], "values": {"filled_shells": {"Ti 3d": {"electrons_per_atom": 2.8, "centre_eV": -3.05, "lower_mark_eV": -5.9, "upper_mark_eV": -0.7}, "Ni 3d": {"electrons_per_atom": 8.7, "centre_eV": -1.98, "lower_mark_eV": -4.3, "upper_mark_eV": -0.6}, "Pt 5d": {"electrons_per_atom": 9.0, "centre_eV": -3.85, "lower_mark_eV": -6.0, "upper_mark_eV": -1.2}}, "states_at_the_fermi_level_per_eV_per_atom": 0.8, "mean_states_per_eV_per_atom_in_ranges_from_the_fermi_level": {"−1.5 to 0 eV": 1.47, "−0.3 to 0 eV": 0.88, "0 to 0.3 eV": 0.82, "0 to 1.5 eV": 0.64}, "shares_at_the_fermi_level_percent": {"Ni 3d": 58, "Pt 5d": 29, "Ti 3d": 3, "the rest": 10}, "states_at_the_fermi_level_per_eV_per_atom_of_its_element": {"Ti 3d": 0.33, "Ni 3d": 1.1, "Pt 5d": 0.46}}, "structure": {"cell": {"a": 3.84, "b": 11.496, "c": 7.285}, "sites": [["Ti", "2a", 0, 0, 0], ["Ni", "2d", 0, 0, 0.5], ["Ni", "4i", 0, 0.3321, 0], ["Ni", "4j", 0, 0.3397, 0.5], ["Pt", "4l", 0, 0.5, 0.2469], ["Pt", "8n", 0, 0.1679, 0.2526]], "relaxed_in": "r²SCAN", "starting_structure": "a calculated one from the Alexandria database"}, "ground_state": {"method": "r²SCAN", "program": "our DFT code", "energy_above_hull_meV_per_atom": 9, "magnetic_order": "ferromagnetic"}, "notes_on_the_results": {"notes": ["Within 1.5 eV of the Fermi level the density of states, per eV and atom and averaged over about 0.1 eV, is highest (2.06) at −1.45 eV. Within 1.5 eV of the Fermi level it is lowest (0.44) at +1.05 eV."]}, "run_times": {"this_property": ["Our DFT code, r²SCAN single point with density of states (12 atoms, 500 k-points, 2,916-point k-mesh for the density of states, spin-polarised): 2.5 min on 16 vCPUs (AMD EPYC)."]}}